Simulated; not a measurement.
{"what": "The passage of one Mo atom through graphene with no defect.", "series": ["Metals through graphene with no defect (the metal changes)", "Mo through graphene with no defect, under biaxial tension (the strain changes)", "Mo through openings in graphene (the opening changes)", "Mo through sheets with no defect (the sheet changes)"], "method": "Plane-wave PAW DFT in our DFT code, with a smooth cutoff about 450 eV, Gaussian smearing of 0.05 eV, a dipole correction and a search for lower electronic states at each minimum and top. Structures, and every value that names no other method, are from r²SCAN+rVV10 on a shifted 2×2 k-mesh, at its own lattice constant. The values of HSE06+rVV10, rev-vdW-DF2, RPBE are single points at those structures, and not their own minima or saddles. HSE06's rVV10 has our DFT code's own fitted damping. RPBE has no dispersion. Each value under energies includes the change that r²SCAN+rVV10 gave on a shifted 4×4 k-mesh. The periodic cell is neutral, with one guest, and the sheet free-standing, with no substrate, metal film or field. Energies are static, with no zero-point or thermal terms, and with collinear spin and no spin–orbit coupling.", "search": "The learned potential PET-MAD-S 1.6 proposed the structures: it dropped the atom on up to ten spots of each face (or of one, where they're alike) and put it at 16 random places in the sheet, all within 2.3 Å of the cell's middle, and relaxed 5 ways through, of which 1 had its minima relaxed in DFT. The minima and tops given here were then relaxed in r²SCAN+rVV10, with every atom free and the cell fixed, the tops by a climbing elastic band. The atom was also dropped on any of the usual sites that those lacked in r²SCAN+rVV10 itself. The path is the lowest over all those hops, which may be joined through copies by symmetry. Hops that looked far lower than the highest weren't climbed. No path was tried on which the atom stays behind in place of one of the sheet's, so a lower route may exist.", "lab_check": "The barriers are unchecked, as we found no measured one for a metal's passage through a known opening. Against related measurements, mostly on supported sheets or bulk crystals, r²SCAN+rVV10 missed two of our marks. Taking a top under the free atom's energy plus 0.3 eV as passable, it gave 4 of 5 reported outcomes (3 of them inferred with DFT's help), but not the only one that was blocked, Au at bilayer silica. For K on graphene it gave a binding 46% (0.46 eV) stronger, and a height just over 7% lower, than those on graphite, against marks of 25% and 7%. It met our marks on 6 bond lengths in graphene's holes (1.2% off on average; 4 are EXAFS fits of N-doped carbon powders) and on adatoms' sites and magnetism (5 of 6 right, but not Co's site).", "known_errors": "The search can miss a lower path or minimum. A second one, with other random starts and twice the effort, moved 5 of 58 random cases' barriers by over 0.1 eV: one down by 0.4 eV (53%), and four up by 8 to 14%. Another learned potential led DFT to a barrier over 0.1 eV lower in 2 of 27 (by 4 to 5%), and to such a deeper minimum in 1 of 28 (by 7% of its binding). Cells about twice as large moved 10 barriers by 0.05 eV on average (1.5% of their mean, but 45% of the smallest), and their binding energies by up to 7%, though the cases that depend most on the k-mesh weren't among them. In 4 cases VASP, on the same structures, differed by up to 0.02 eV in the barrier (at most 8%) and up to 0.13 eV in the binding energy (29% of that one).", "definitions": "A minimum counts if the guest has pulled none of the sheet's atoms from its place, or else only where no other was found. A landing is the lowest such one that an atom dropped from that side relaxed into, which can lie within the sheet, or at which the proposed paths stopped at over 0.5 Å from the middle on that side, if the way from there has the same top. A barrier is the path's top over that landing, so it leaves out the energy to get away again afterwards. The binding energy is the free atom's and the empty sheet's, less that of the deepest minimum that counts, which needn't lie on the path. A height is over the sheet's middle plane, as that lies about the atom. The solid metal is bcc Mo.", "empty_sheet": {"cell": "C72", "unstrained_lattice_constant_A": 2.455, "faces_are_alike": true, "widest_straight_channel_radius_to_the_nuclei_A": 1.42, "buckling_A": 0.02, "cell_moment_muB": {"r²SCAN+rVV10": 0.0, "HSE06+rVV10": 0.0, "rev-vdW-DF2": 0.0, "RPBE": 0.0}, "work_function_of_the_upper_face_eV": 4.26}, "free_atom_moment_muB": {"r²SCAN+rVV10": 6.0, "HSE06+rVV10": 6.0, "rev-vdW-DF2": 6.0, "RPBE": 6.0}, "outcome": "In r²SCAN+rVV10 the cell's moment is 6 μB at the upper landing and 2 at the top, so the barrier assumes that the spin changes freely on the way.", "energies": {"barrier_from_above_eV": {"r²SCAN+rVV10": 7.32, "HSE06+rVV10": 7.73, "rev-vdW-DF2": 6.35, "RPBE": 6.62}, "binding_energy_eV": {"r²SCAN+rVV10": 0.3, "HSE06+rVV10": 0.27, "rev-vdW-DF2": 0.35, "RPBE": -0.18}, "top_over_the_free_atom_eV": {"r²SCAN+rVV10": 7.02, "HSE06+rVV10": 7.46, "rev-vdW-DF2": 6.0, "RPBE": 6.8}, "deepest_minimum_over_the_solid_metal_eV": {"r²SCAN+rVV10": 5.7}, "top_over_the_solid_metal_eV": {"r²SCAN+rVV10": 13.02}}, "agreement": {"barrier_from_above": "The 4 functionals span 1.38 eV (19% of r²SCAN+rVV10's value), and agree on the sign.", "binding_energy": "The 4 functionals span 0.53 eV (177% of r²SCAN+rVV10's value), and differ in sign.", "top_over_the_free_atom": "The 4 functionals span 1.46 eV (21% of r²SCAN+rVV10's value), and agree on the sign."}, "rates": {"about": "log₁₀ of the passages a second of an atom at the upper landing, by Arrhenius's law with an assumed, and not calculated, attempt frequency of 10¹³ per second. It leaves out getting away on the far side, and the atom's leaving by easier ways.", "at_100_C": {"r²SCAN+rVV10": -85.9, "HSE06+rVV10": -91.4, "rev-vdW-DF2": -72.8, "RPBE": -76.4, "spread_in_decades": 18.6}, "at_400_C": {"r²SCAN+rVV10": -41.8, "HSE06+rVV10": -44.9, "rev-vdW-DF2": -34.5, "RPBE": -36.6, "spread_in_decades": 10.3}}, "landing_from_above": {"height_A": 2.59, "nearest_neighbours_A": {"C": [2.56]}, "guest_hirshfeld_moment_muB": 5.42, "guest_bader_charge_e": 0.21, "largest_move_of_a_sheet_atom_A": 0.07, "cell_moment_muB": {"r²SCAN+rVV10": 6.0, "HSE06+rVV10": 6.0, "rev-vdW-DF2": 6.0, "RPBE": 6.0}, "work_function_of_the_upper_face_eV": 4.17}, "top_of_the_path": {"height_A": 0.49, "nearest_neighbours_A": {"C": [1.94, 1.94, 2.07, 2.08, 2.35, 2.35, 2.39, 2.39]}, "guest_hirshfeld_moment_muB": 1.7, "guest_bader_charge_e": 1.44, "sheet_bonds_opened": ["C–C from 1.42 to 3.08 Å", "C–C from 1.42 to 3.08 Å"], "largest_move_of_a_sheet_atom_A": 1.76, "cell_moment_muB": {"r²SCAN+rVV10": 2.0, "HSE06+rVV10": 2.0, "rev-vdW-DF2": 1.86, "RPBE": 1.94}, "about_the_moments": "On the finer k-mesh r²SCAN+rVV10 gives the cell 1.79 μB, so these moments, and the splitting of any levels, come partly from the coarser one.", "work_function_of_the_upper_face_eV": 4.23, "energy_of_bending_the_sheet_alone_eV": 13.12}, "path": {"about": "From above to below, in r²SCAN+rVV10, without the finer mesh. Energies count from the landing from above, and the images' include the smearing's entropy.", "steps": [{"minimum_eV": 0.0, "height_A": 2.59, "nearest_neighbours_A": {"C": [2.56]}}, {"hop": "not climbed, as it looked far lower than the highest"}, {"minimum_eV": 0.67, "height_A": 1.66, "nearest_neighbours_A": {"C": [2.2, 2.2, 2.2, 2.2, 2.21, 2.21]}}, {"hop": "climbed", "top_eV": 7.34, "images_height_A": [1.66, 2.53, 1.43, 0.49, -0.14, -0.51, -1.33, -1.76, -1.66], "images_eV": [0.67, 0.04, 4.31, 7.34, 4.76, 6.21, 4.27, 1.1, 0.67], "images_cell_moment_muB": [0.0, 6.0, 2.0, 2.0, 0.0, 0.0, 0.0, 0.0, 0.0], "its_dips_relaxed": [{"minimum_eV": 0.0, "height_A": 2.6, "nearest_neighbours_A": {"C": [2.57]}}, {"minimum_eV": 4.72, "height_A": -0.22, "nearest_neighbours_A": {"C": [1.98, 2.0, 2.06, 2.12, 2.13, 2.27, 2.46, 2.49]}}]}, {"minimum_eV": 0.67, "height_A": -1.66, "nearest_neighbours_A": {"C": [2.2, 2.2, 2.2, 2.2, 2.21, 2.21]}}, {"hop": "not climbed, as it looked far lower than the highest"}, {"minimum_eV": 0.0, "height_A": -2.59, "nearest_neighbours_A": {"C": [2.56]}}]}, "structures": {"about": "Cartesian positions in Å, from r²SCAN+rVV10, of the guest and of 24 of the sheet's atoms about its way.", "cell": [[14.728, 0.0, 0.0], [-7.364, 12.755, 0.0], [0.0, 0.0, 14.0]], "empty": ["C 0.00 1.42 0.00", "C 1.23 0.71 0.01", "C -1.23 3.54 0.00", "C 0.00 2.83 0.00", "C 2.45 -2.83 0.00", "C 1.23 -0.71 0.01", "C 2.45 -1.42 0.01", "C 2.45 1.42 0.01", "C 3.68 0.71 0.01", "C 1.23 3.54 0.00", "C 2.45 2.83 0.01", "C 3.68 -0.71 0.01", "C -3.68 0.71 0.00", "C -2.45 -2.83 0.00", "C -1.23 -3.54 0.00", "C -3.68 -0.71 0.00", "C -2.45 -1.42 0.00", "C -2.45 1.42 0.00", "C -1.23 0.71 0.00", "C -2.45 2.83 -0.01", "C 0.00 -2.83 0.01", "C 1.23 -3.54 0.00", "C -1.23 -0.71 0.00", "C 0.00 -1.42 0.01"], "landing_from_above": ["Mo -0.01 -1.41 2.63", "C 0.00 1.42 0.00", "C 1.23 0.71 0.01", "C -1.23 3.54 -0.01", "C 0.00 2.83 -0.01", "C 2.46 -2.84 0.03", "C 1.23 -0.70 0.04", "C 2.46 -1.42 0.02", "C 2.46 1.42 0.00", "C 3.68 0.71 0.00", "C 1.23 3.54 -0.01", "C 2.46 2.84 -0.01", "C 3.68 -0.71 0.01", "C -3.68 0.71 -0.01", "C -2.46 -2.84 0.00", "C -1.23 -3.55 0.01", "C -3.68 -0.71 -0.01", "C -2.46 -1.42 0.00", "C -2.46 1.42 -0.01", "C -1.23 0.71 0.00", "C -2.46 2.84 -0.01", "C 0.00 -2.84 0.04", "C 1.23 -3.55 0.02", "C -1.24 -0.70 0.02", "C 0.00 -1.42 0.07"], "top_of_the_path": ["Mo -0.46 -0.80 0.10", "C -0.02 1.48 0.70", "C 1.29 0.72 0.70", "C -1.23 3.58 0.35", "C 0.01 2.88 0.50", "C 2.44 -2.81 -0.10", "C 1.40 -0.70 0.65", "C 2.51 -1.41 0.26", "C 2.49 1.45 0.50", "C 3.71 0.72 0.35", "C 1.24 3.57 0.43", "C 2.47 2.86 0.43", "C 3.73 -0.69 0.24", "C -3.65 0.71 -0.10", "C -2.50 -2.92 -0.53", "C -1.28 -3.63 -0.53", "C -3.66 -0.70 -0.38", "C -2.51 -1.50 -0.80", "C -2.48 1.47 0.26", "C -1.30 0.86 0.65", "C -2.47 2.89 0.24", "C -0.04 -2.93 -0.80", "C 1.23 -3.52 -0.38", "C -1.45 -1.13 -1.69", "C -0.26 -1.82 -1.69"]}, "run_times": ["relaxation with r²SCAN+rVV10 in our DFT code (2 atoms): 4 s on 8 vCPUs (AMD EPYC).", "starting structures, relaxed by the learned potential PET-MAD-S 1.6 (72 atoms): 62 s on 4 vCPUs (AMD EPYC).", "r²SCAN+rVV10 relaxations in our DFT code, with searches for lower electronic states, 8 runs (72 to 73 atoms): 69 to 604 s each on 16 vCPUs (AMD EPYC).", "a search for resting places and paths, by the learned potential PET-MAD-S 1.6 (73 atoms): 402 s on 8 vCPUs (AMD EPYC).", "r²SCAN+rVV10 climbing elastic band in our DFT code, with a search for lower electronic states at its top (73 atoms): 2,020 s on 16 vCPUs (AMD EPYC).", "single points in our DFT code, with searches for lower electronic states, by r²SCAN+rVV10, rev-vdW-DF2, RPBE, 4 runs (1 to 73 atoms): 29 to 593 s each on 16 vCPUs (AMD EPYC).", "HSE06+rVV10 single point in our DFT code, started from r²SCAN+rVV10's, with searches for lower electronic states, 3 runs (1 to 73 atoms): 16 to 36 s each on one H200.", "single points in our DFT code, with searches for lower electronic states, by r²SCAN+rVV10 (72 atoms): 158 s on 16 vCPUs (AMD EPYC).", "HSE06+rVV10 single point in our DFT code, started from r²SCAN+rVV10's, with searches for lower electronic states (72 atoms): 23 s on one H100.", "r²SCAN+rVV10 relaxation of the solid metal in our DFT code (1 atoms): 9 s on 8 vCPUs (AMD EPYC)."]}